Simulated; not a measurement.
{"guest": "Hf", "face": "ScSi(010)", "about": "Hf in place of Sc, from the face inwards. That bears on whether it gathers at the face of a growing film of ScSi, or is buried in it. The face was cut from the crystal with a = 3.98, b = 9.87, c = 3.66 Å, with Sc outermost.", "method": "Plane-wave PAW DFT in VASP 6.6.1, with its usual datasets at 450 eV. rev-vdW-DF2 made the structures, from the proposals of the learned potential PET-MAD. RPBE, BEEF-vdW and r²SCAN+rVV10 are single points on those, with all lengths scaled to each one's own lattice. The face is an ideal one, in a small cell with no other defect, and energies are electronic unless they say otherwise. The slab is Sc24Si24, 12.5 Å thick with its lowest 16 atoms held, in a cell of 0.58 nm² by 26.1 Å. Its k-mesh is 3×3 for structures and 4×4 shifted for energies, which are extrapolated from a Gaussian smearing of 0.2 eV, and have a dipole correction. The slab's runs have no spin, and each state was tested for a magnet from one start in rev-vdW-DF2. Against rev-vdW-DF2's, lengths are +1.2% in RPBE, +0.1% in BEEF-vdW, +0.2% in r²SCAN+rVV10. The guest is counted from solid Hf, and the atom that it replaces from solid Sc, which needn't be in equilibrium with this compound.", "search": "One Sc atom was replaced in each of 3 of its planes. At each site, PET-MAD relaxed 32 starts up to 1.5 Å off the site, and DFT the lowest one or two that stayed within 2.4 Å of it and left the other atoms on theirs. Any structure in which whole planes of the film had slid was set aside, even if lower, since these values are for the unfaulted film. The guest may be lower between the atoms, on top of the face, or where a neighbour has filled the site, none of which is sought here, and nor is any barrier.", "known_errors": ["Our check against measurements, mostly quoted ones, had only lone atoms in pure metals, with no halogen and only two on a lattice site. It added the interstitials' zero-point energies. For the deepest H's energy against the enthalpy of solution in the bulk, in 14 cases (H), rev-vdW-DF2 was off by a mean 0.11 eV (24% of their mean size), and by 21% in the changes between them, which met our mark. The first figure is 42% in RPBE, 52% in BEEF-vdW and 23% in r²SCAN+rVV10. For the face's state against the deepest, beside the enthalpy of segregation, in 15 cases (C, S, Si and H), rev-vdW-DF2 was off by a mean 0.29 eV (23% of their mean size), and by 56% in the changes between them, which missed our mark. The first figure is 25% in RPBE, 25% in BEEF-vdW and 30% in r²SCAN+rVV10. Those on a lattice site were off by 0.70 eV (50%) and 0.75 eV (79%), against measurements that we had marked beforehand as weak.", "In random samples, the differences between a case's states and tops moved by a mean 0.01 eV (1% of their mean size) and at most 0.10 eV, in 174 cases, with two more k-points each way in rev-vdW-DF2. Lone atoms' formation energies then moved by a mean 0.01 eV (1% of their mean size) and at most 0.14 eV, in 171 cases. The Bader charges' grid wasn't tested.", "Our DFT code, a second code with its own datasets, differed on the energies between states and tops by a mean 0.02 eV (1% of their mean size) and at most 0.14 eV, in 122 cases, and in r²SCAN+rVV10 by a mean 0.02 eV (1% of their mean size) and at most 0.15 eV, in 122 cases. It didn't repeat the formation energies.", "On lattice sites, a larger slab moved those differences in rev-vdW-DF2 by a mean 0.11 eV (13% of their mean size) and at most 0.53 eV, in 18 cases, and the formation energies by a mean 0.09 eV (5% of their mean size) and at most 0.59 eV, in 20 cases.", "Between the atoms, a larger slab moved those differences in rev-vdW-DF2 by a mean 0.08 eV (4% of their mean size) and at most 0.37 eV, in 9 cases, and the formation energies by a mean 0.05 eV (4% of their mean size) and at most 0.20 eV, in 9 cases.", "With three times the starts, on the same potential, 1 of 119 states and 1 of 15 tops were new or over 0.05 eV lower."], "sites": [{"site_under_the_outermost_atoms_Å": 0.0, "the_guest_lies": "in the site", "formation_energy_eV": {"rev-vdW-DF2": 0.89, "RPBE": 0.81, "BEEF-vdW": 0.88, "r²SCAN+rVV10": 0.95, "range": "0.14 eV, 16% of their mean size", "signs": "agree"}, "energy_over_that_at_4.8_Å_eV": {"rev-vdW-DF2": 0.73, "RPBE": 0.69, "BEEF-vdW": 0.78, "r²SCAN+rVV10": 0.78, "range": "0.09 eV, 12% of their mean size", "signs": "agree"}, "in_rev-vdW-DF2": {"move_off_the_site_Å": 0.1, "height_over_the_clean_face's_outermost_atoms_Å": -0.1, "nearest_neighbours_Å": {"Si": [2.71, 2.71, 2.71, 2.71, 2.82, 2.82], "Sc": [3.11, 3.11]}, "bader_charge_e": 1.07, "largest_move_of_a_film_atom_Å": 0.03, "it_and_its_neighbours_Å": "Hf 0.00 0.00 -0.10; Si 1.99 -1.82 -0.37; Si 1.99 1.82 -0.37; Si -1.99 1.82 -0.37; Si -1.99 -1.82 -0.37; Si -2.00 0.00 -2.10; Si 2.00 0.00 -2.10; Sc 0.00 -1.82 -2.63; Sc 0.00 1.82 -2.63"}}, {"site_under_the_outermost_atoms_Å": 2.6, "the_guest_lies": "in the site", "formation_energy_eV": {"rev-vdW-DF2": 0.18, "RPBE": 0.14, "BEEF-vdW": 0.12, "r²SCAN+rVV10": 0.19, "range": "0.07 eV, 44% of their mean size", "signs": "agree"}, "energy_over_that_at_4.8_Å_eV": {"rev-vdW-DF2": 0.02, "RPBE": 0.02, "BEEF-vdW": 0.02, "r²SCAN+rVV10": 0.02, "range": "0.00 eV, of values near zero", "signs": "too near zero to tell"}, "in_rev-vdW-DF2": {"move_off_the_site_Å": 0.02, "height_over_the_clean_face's_outermost_atoms_Å": -2.61, "nearest_neighbours_Å": {"Si": [2.74, 2.74, 2.74, 2.74, 2.75, 2.96, 2.96], "Sc": [3.18, 3.18]}, "bader_charge_e": 1.12, "largest_move_of_a_film_atom_Å": 0.03, "it_and_its_neighbours_Å": "Hf 0.00 0.00 -2.61; Si 1.98 1.83 -2.10; Si 1.98 -1.83 -2.10; Si -1.98 -1.83 -2.10; Si -1.98 1.83 -2.10; Si 0.00 0.00 -5.36; Si -1.98 0.00 -0.41; Si 1.98 0.00 -0.41; Sc 0.00 -1.83 -0.01; Sc 0.00 1.84 -0.01"}}, {"site_under_the_outermost_atoms_Å": 4.8, "the_guest_lies": "in the site", "formation_energy_eV": {"rev-vdW-DF2": 0.16, "RPBE": 0.12, "BEEF-vdW": 0.1, "r²SCAN+rVV10": 0.16, "range": "0.06 eV, 44% of their mean size", "signs": "agree"}, "in_rev-vdW-DF2": {"move_off_the_site_Å": 0.02, "height_over_the_clean_face's_outermost_atoms_Å": -4.84, "nearest_neighbours_Å": {"Si": [2.72, 2.75, 2.75, 2.75, 2.75, 2.93, 2.93], "Sc": [3.29, 3.29]}, "bader_charge_e": 1.15, "largest_move_of_a_film_atom_Å": 0.05, "it_and_its_neighbours_Å": "Hf 0.00 0.00 -4.84; Si 0.00 0.00 -2.12; Si -1.98 -1.83 -5.38; Si -1.98 1.83 -5.38; Si 1.98 1.83 -5.38; Si 1.98 -1.83 -5.38; Si -1.98 0.00 -7.00; Si 1.98 0.00 -7.00; Sc 0.00 1.83 -7.57; Sc 0.00 -1.83 -7.57"}}], "doubts": ["Some of these results are doubtful; see the notes after them."], "notes_on_the_results": {"doubts": ["The state at 0.0 Å may be a magnet, as its test with spin gave no usable energy.", "The state at 4.8 Å may be a magnet, as its test with spin gave no usable energy."]}, "run_times": ["rev-vdW-DF2 single points on a crystal at several volumes in VASP, 3 runs (2 to 4 atoms): 280 to 665 s each on 16 vCPUs (AMD EPYC, Intel Xeon).", "RPBE single points on a crystal at several volumes in VASP, 3 runs (2 to 4 atoms): 37 to 237 s each on 16 vCPUs (AMD EPYC).", "BEEF-vdW single points on a crystal at several volumes in VASP, 3 runs (2 to 4 atoms): 448 to 801 s each on 16 vCPUs (AMD EPYC, Intel Xeon).", "r²SCAN+rVV10 single points on a crystal at several volumes in VASP, 3 runs (2 to 4 atoms): 231 to 716 s each on 16 vCPUs (AMD EPYC, Intel Xeon).", "a search with the learned potential PET-MAD, 4 runs (48 atoms): 33 to 41 s each on 16 vCPUs (AMD EPYC, Intel Xeon).", "rev-vdW-DF2 relaxation of a slab in VASP, with the learned potential PET-MAD choosing the steps, 5 runs (48 atoms): 424 to 656 s each on 16 vCPUs (AMD EPYC, Intel Xeon).", "rev-vdW-DF2 single point on a slab in VASP, with Bader's charges by critic2, 4 runs (48 atoms): 382 to 586 s each on 16 vCPUs (AMD EPYC, Intel Xeon).", "RPBE, BEEF-vdW and r²SCAN+rVV10 single points on a slab in VASP, 4 runs (48 atoms): 854 to 1,858 s each on 16 vCPUs (AMD EPYC, Intel Xeon).", "rev-vdW-DF2 test for spin in VASP, 4 runs (48 atoms): 1,075 to 5,700 s each on 16 vCPUs (AMD EPYC, Intel Xeon)."]}